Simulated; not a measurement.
{"formula": "C14H13BrClN3O3", "space_group": "P-1", "property": "orbital make-up of the electronic states", "method": {"name": "r²SCAN+rVV10, with Löwdin's projections of the states", "program": "our DFT code", "known_error": "In our tests on 61 crystals, our DFT code and VASP agreed within 0.05 eV on a centre and 1 point on a share nine times in ten, but another choice of orbitals often changes a share by 10 to 60% of itself, and typically moves a centre by 0.1 eV, or by 0.3 for an early metal's d and 0.7 for a metal's p."}, "notes": ["Our DFT code projects the states on free atoms' orbitals, made orthogonal by Löwdin's method, and our own script averages over energy, so counts and shares are approximate.", "A shell's centre is the mean energy of the middle 80% of its filled states, over all its element's atoms, and its marks are the means around their 10% and 90% points. Its count includes its share of the bonds, so a formally empty shell has one too.", "Energies are from the valence-band top, and states are counted down to −12 eV. A shell may have gaps between its marks, so its centre is a mean and needn't be a level. Weight in a distant band can pull a mark far out, and the centre too.", "The shares of the highest filled and the lowest empty state are means over any states that are degenerate with them. Those within 0.3 eV can differ, since a flatter band nearby can outweigh that state.", "The rest of the states lies in shells that aren't named, such as most elements' outer s, or in no orbital, as between the atoms.", "These states are calculated without spin–orbit coupling, which would split Br 4p.", "The remaining notes are on the crystal's structure and ground state.", "In a crystal of molecules, the gap in r²SCAN+rVV10 was typically 35 to 45% narrower than by G₀W₀ in our tests."], "caution": "Some of these results are doubtful; see the notes after them.", "values": {"filled_shells": {"C 2p": {"electrons_per_atom": 2.6, "centre_eV": -5.28, "lower_mark_eV": -9.6, "upper_mark_eV": -1.3}, "H 1s": {"electrons_per_atom": 0.6, "centre_eV": -6.08, "lower_mark_eV": -10.1, "upper_mark_eV": -2.7}, "O 2p": {"electrons_per_atom": 4.6, "centre_eV": -4.25, "lower_mark_eV": -8.2, "upper_mark_eV": -1.2}, "N 2p": {"electrons_per_atom": 3.4, "centre_eV": -4.91, "lower_mark_eV": -10.5, "upper_mark_eV": -0.8}, "Br 4p": {"electrons_per_atom": 5.0, "centre_eV": -2.51, "lower_mark_eV": -5.7, "upper_mark_eV": -1.1}, "Cl 3p": {"electrons_per_atom": 5.1, "centre_eV": -3.29, "lower_mark_eV": -6.6, "upper_mark_eV": -1.5}}, "shares_within_0.3_eV_of_the_valence_band_top_percent": {"C 2p": 55, "O 2p": 16, "N 2p": 11, "Cl 3p": 10, "Br 4p": 5, "the rest": 1}, "shares_within_0.3_eV_of_the_conduction_band_bottom_percent": {"C 2p": 65, "N 2p": 21, "O 2p": 10, "the rest": 4}, "shares_of_the_highest_filled_state_percent": {"C 2p": 53, "N 2p": 17, "O 2p": 14, "Cl 3p": 10, "Br 4p": 4, "the rest": 1}, "shares_of_the_lowest_empty_state_percent": {"C 2p": 62, "N 2p": 24, "O 2p": 10, "the rest": 4}}, "structure": {"cell": {"a": 7.223, "b": 8.513, "c": 12.092, "alpha": 81.13, "beta": 76.9, "gamma": 84.14}, "sites": [["C", "2i", 0.0137, 0.3656, 0.3184], ["C", "2i", 0.0293, 0.1905, 0.1742], ["C", "2i", 0.0673, 0.3368, 0.2041], ["C", "2i", 0.0594, 0.9222, 0.7386], ["C", "2i", 0.0715, 0.7506, 0.5985], ["C", "2i", 0.1087, 0.8954, 0.6252], ["C", "2i", 0.1597, 0.4586, 0.1188], ["C", "2i", 0.3514, 0.5137, 0.8229], ["C", "2i", 0.3833, 0.8697, 0.1081], ["C", "2i", 0.3853, 0.2905, 0.4587], ["C", "2i", 0.4201, 0.1088, 0.3337], ["C", "2i", 0.4544, 0.637, 0.7361], ["C", "2i", 0.4796, 0.4019, 0.3745], ["C", "2i", 0.4864, 0.7872, 0.7571], ["H", "2i", 0.0396, 0.4787, 0.3407], ["H", "2i", 0.1383, 0.2531, 0.0171], ["H", "2i", 0.18, 0.5714, 0.1456], ["H", "2i", 0.1814, 0.9843, 0.5595], ["H", "2i", 0.1744, 0.9026, 0.0252], ["H", "2i", 0.3075, 0.8195, 0.1933], ["H", "2i", 0.3159, 0.6535, 0.9588], ["H", "2i", 0.3296, 0.3174, 0.5456], ["H", "2i", 0.3896, 0.9977, 0.1059], ["H", "2i", 0.3956, -0.0104, 0.3209], ["H", "2i", 0.4372, 0.8268, 0.8405], ["H", "2i", 0.5275, 0.8139, 0.092], ["H", "2i", 0.4981, 0.4819, 0.6073], ["O", "2i", 0.073, 0.1592, 0.0653], ["O", "2i", 0.2937, 0.8381, 0.0209], ["O", "2i", 0.314, 0.3896, 0.7962], ["N", "2i", 0.2148, 0.4318, 0.0138], ["N", "2i", 0.3035, 0.5451, 0.9342], ["N", "2i", 0.3564, 0.1457, 0.4394], ["Br", "2i", 0.1291, 0.1125, 0.7763], ["Cl", "2i", 0.136, 0.7164, 0.4563]], "relaxed_in": "r²SCAN+rVV10", "starting_structure": "a measured one from the Crystallography Open Database"}, "ground_state": {"method": "r²SCAN+rVV10", "program": "our DFT code", "energy_above_hull_meV_per_atom": 330, "magnetic_order": "none"}, "notes_on_the_results": {"notes": ["What a shell has below the lowest energy that is counted, as in the 2s bands of N, O and F, is left out, so its count can be short. That limit may run through a band here, so the marks and centres of H 1s and N 2p may depend on it.", "The remaining notes are on the crystal's structure and ground state.", "Its volume ends 7% smaller than in the measured structure from which it began. The calculation leaves out thermal and zero-point expansion."]}, "run_times": {"this_property": ["Our DFT code, r²SCAN+rVV10 single point with density of states (70 atoms, 36 k-points, 280-point k-mesh for the density of states): 6.9 min on 16 vCPUs (Intel Xeon)."]}}